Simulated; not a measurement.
{"formula": "C14H12CuN4O4", "space_group": "C2/c", "property": "orbital make-up of the electronic states", "method": {"name": "r²SCAN+rVV10, with Löwdin's projections of the states", "program": "our DFT code", "known_error": "In our tests on 61 crystals, our DFT code and VASP agreed within 0.05 eV on a centre and 1 point on a share nine times in ten, but another choice of orbitals often changes a share by 10 to 60% of itself, and typically moves a centre by 0.1 eV, or by 0.3 for an early metal's d and 0.7 for a metal's p."}, "notes": ["Our DFT code projects the states on free atoms' orbitals, made orthogonal by Löwdin's method, and our own script averages over energy, so counts and shares are approximate.", "A shell's centre is the mean energy of the middle 80% of its filled states, over all its element's atoms, and its marks are the means around their 10% and 90% points. Its count includes its share of the bonds, so a formally empty shell has one too.", "Energies are from the valence-band top, and states are counted down to −12 eV. A shell may have gaps between its marks, so its centre is a mean and needn't be a level. Weight in a distant band can pull a mark far out, and the centre too.", "The shares of the highest filled and the lowest empty state are means over any states that are degenerate with them. Those within 0.3 eV can differ, since a flatter band nearby can outweigh that state.", "The rest of the states lies in shells that aren't named, such as most elements' outer s, or in no orbital, as between the atoms. Most metals' empty p shells aren't projected on, so their neighbours' counts and shares take in part of that weight.", "The remaining notes are on the crystal's structure and ground state.", "r²SCAN binds monovalent Cu in oxides too weakly against divalent Cu and the metal, by about 0.1 eV for each Cu atom in our test against measurement. So it makes Cu₂O unstable against CuO and Cu, though the real one is stable.", "Without a U, the gap in r²SCAN+rVV10 of a compound with moments on an open d shell can be several times too narrow.", "r²SCAN+rVV10 can choose the wrong magnetic order, or give one to a crystal that really has none."], "caution": "Some of these results are doubtful; see the notes after them.", "structure": {"cell": {"a": 21.352, "b": 5.137, "c": 13.875, "beta": 116.45}, "sites": [["Cu", "4a", 0, 0, 0], ["C", "8f", 0.0327, 0.4508, 0.1465], ["C", "8f", 0.1121, 0.0627, 0.4565], ["C", "8f", 0.1272, 0.2339, 0.1786], ["C", "8f", 0.146, 0.4358, 0.2498], ["C", "8f", 0.1835, 0.1601, 0.4792], ["C", "8f", 0.2098, 0.3867, 0.5393], ["C", "8f", 0.2241, 0.0252, 0.4402], ["O", "8f", 0.0832, 0.1111, 0.8883], ["O", "8f", 0.0854, 0.1674, 0.5133], ["N", "8f", 0.0563, 0.2456, 0.1141], ["N", "8f", 0.0858, 0.4299, 0.7284], ["H", "8f", 0.0206, 0.5182, 0.3878], ["H", "8f", 0.0822, 0.2782, 0.774], ["H", "8f", 0.1587, 0.0803, 0.1702], ["H", "8f", 0.1779, 0.4913, 0.5689], ["H", "8f", 0.1958, 0.4888, 0.3142], ["H", "8f", 0.2028, 0.1494, 0.8935]], "relaxed_in": "r²SCAN+rVV10", "starting_structure": "a measured one from the Crystallography Open Database"}, "values": {"filled_shells": {"Cu 3d": {"electrons_per_atom": 9.3, "centre_eV": -2.24, "lower_mark_eV": -4.5, "upper_mark_eV": -1.0}, "C 2p": {"electrons_per_atom": 2.7, "centre_eV": -5.47, "lower_mark_eV": -10.2, "upper_mark_eV": -1.2}, "O 2p": {"electrons_per_atom": 4.7, "centre_eV": -3.71, "lower_mark_eV": -7.6, "upper_mark_eV": -1.2}, "N 2p": {"electrons_per_atom": 3.7, "centre_eV": -5.88, "lower_mark_eV": -10.8, "upper_mark_eV": -2.2}, "H 1s": {"electrons_per_atom": 0.7, "centre_eV": -7.19, "lower_mark_eV": -10.7, "upper_mark_eV": -4.4}}, "shares_within_0.3_eV_of_the_valence_band_top_percent": {"Cu 3d": 34, "O 2p": 33, "N 2p": 17, "C 2p": 5, "H 1s": 1, "the rest": 10}, "shares_within_0.3_eV_of_the_conduction_band_bottom_percent": {"Cu 3d": 58, "O 2p": 19, "N 2p": 11, "C 2p": 2, "H 1s": 1, "the rest": 9}, "shares_of_the_highest_filled_state_percent": {"O 2p": 35, "Cu 3d": 34, "N 2p": 17, "C 2p": 5, "the rest": 9}, "shares_of_the_lowest_empty_state_percent": {"Cu 3d": 59, "O 2p": 18, "N 2p": 11, "C 2p": 2, "H 1s": 1, "the rest": 10}, "other_spins_edge_below_the_valence_band_top_eV": 0.61, "other_spins_edge_above_the_conduction_band_bottom_eV": 0.71, "top_and_bottom_have_opposite_spins": true}, "ground_state": {"method": "r²SCAN+rVV10", "program": "our DFT code", "energy_above_hull_meV_per_atom": 207, "magnetic_order": "ferromagnetic", "kind_of_order_is_decided_in_this_method": false}, "notes_on_the_results": {"notes": ["What a shell has below the lowest energy that is counted, as in the 2s bands of N, O and F, is left out, so its count can be short. That limit may run through a band here, so the marks and centres of C 2p, N 2p and H 1s may depend on it.", "The remaining notes are on the crystal's structure and ground state.", "The magnetic order is undecided, since the lowest states are too close to rank with confidence."]}, "run_times": {"this_property": ["Our DFT code, r²SCAN+rVV10 single point with density of states (70 atoms, 5×5×5 k-mesh, 12×12×12 k-mesh for the density of states, spin-polarised): 18 min on 16 vCPUs (AMD EPYC)."]}}